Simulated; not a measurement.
{"formula": "CePtSb", "space_group": "F-43m", "property": "orbital make-up of the electronic states", "method": {"name": "r²SCAN+rVV10, with Löwdin's projections of the states", "program": "our DFT code", "known_error": "In our tests on 61 crystals, our DFT code and VASP agreed within 0.05 eV on a centre and 1 point on a share nine times in ten, but another choice of orbitals often changes a share by 10 to 60% of itself, and typically moves a centre by 0.1 eV, or by 0.3 for an early metal's d and 0.7 for a metal's p."}, "notes": ["Our DFT code projects the states on free atoms' orbitals, made orthogonal by Löwdin's method, and our own script averages over energy, so counts and shares are approximate.", "A shell's centre is the mean energy of the middle 80% of its filled states, over all its element's atoms, and its marks are the means around their 10% and 90% points. Its count includes its share of the bonds, so a formally empty shell has one too.", "Energies are from the valence-band top, and states are counted down to −12 eV, or −17 for Ce 5d, Sb 5s and Sb 5p. A shell may have gaps between its marks, so its centre is a mean and needn't be a level. Weight in a distant band can pull a mark far out, and the centre too.", "The shares of the highest filled and the lowest empty state are means over any states that are degenerate with them. Those within 0.3 eV can differ, since a flatter band nearby can outweigh that state.", "The rest of the states lies in shells that aren't named, such as most elements' outer s, or in no orbital, as between the atoms. At the lowest empty state it is so large that the named shells are a poor description. Most metals' empty p shells aren't projected on, so their neighbours' counts and shares take in part of that weight.", "The d shell of Ce is wide enough to take in part of the neighbours' states, so its weight in the filled states can be too high.", "These states are calculated without spin–orbit coupling, which would split Ce 4f, Pt 5d and Sb 5p.", "The remaining notes are on the crystal's structure and ground state.", "r²SCAN leaves the 4f electron of trivalent Ce at the Fermi level, which can make an insulator a metal. A partly filled 4f shell has several states in r²SCAN, and a calculation can end in one that is up to 0.1 eV per atom above the lowest.", "r²SCAN+rVV10 can choose the wrong magnetic order, or give one to a crystal that really has none."], "caution": "The crystal's structure or ground state is in some doubt; see the notes after the results.", "structure": {"cell": {"a": 6.729}, "sites": [["Ce", "4a", 0, 0, 0], ["Pt", "4c", 0.25, 0.25, 0.25], ["Sb", "4b", 0.5, 0.5, 0.5]], "relaxed_in": "r²SCAN+rVV10", "starting_structure": "a calculated one, made by putting other elements into a structure from the Materials Project or the Crystallography Open Database and relaxing it with the learned potential PET-OMat"}, "values": {"filled_shells": {"Ce 5d": {"electrons_per_atom": 2.3, "centre_eV": -3.06, "lower_mark_eV": null, "upper_mark_eV": -1.1}, "Ce 4f": {"electrons_per_atom": 1.1, "centre_eV": -0.46, "lower_mark_eV": -3.0, "upper_mark_eV": -0.1}, "Pt 5d": {"electrons_per_atom": 8.9, "centre_eV": -3.74, "lower_mark_eV": -4.8, "upper_mark_eV": -2.1}, "Sb 5s": {"electrons_per_atom": 1.5, "centre_eV": -9.95, "lower_mark_eV": -10.3, "upper_mark_eV": -6.0}, "Sb 5p": {"electrons_per_atom": 3.5, "centre_eV": -3.17, "lower_mark_eV": -5.3, "upper_mark_eV": -1.2}}, "shares_within_0.3_eV_of_the_valence_band_top_percent": {"Ce 4f": 90, "Sb 5p": 3, "Ce 5d": 2, "Pt 5d": 2, "the rest": 2}, "shares_within_0.3_eV_of_the_conduction_band_bottom_percent": {"Ce 4f": 53, "Ce 5d": 18, "Sb 5p": 14, "Pt 5d": 10, "the rest": 4}, "shares_of_the_highest_filled_state_percent": {"Ce 4f": 96, "Pt 5d": 3, "the rest": 1}, "shares_of_the_lowest_empty_state_percent": {"Sb 5s": 37, "Ce 4f": 14, "the rest": 49}, "other_spins_edge_below_the_valence_band_top_eV": 0.38, "other_spins_edge_above_the_conduction_band_bottom_eV": 0.12, "top_and_bottom_have_opposite_spins": true}, "ground_state": {"method": "r²SCAN+rVV10", "program": "our DFT code", "energy_above_hull_meV_per_atom": 14, "magnetic_order": "ferromagnetic", "kind_of_order_is_decided_in_this_method": false}, "notes_on_the_results": {"notes": ["Part of Ce 5d lies far down, among the s bands, which pull its lower mark down to −7.1 eV, so that isn't given as a value.", "The remaining notes are on the crystal's structure and ground state.", "The crystal lies 14 meV per atom above another structure of this formula, one built by analogy with a form of NdPtSb, in space group P6_3mc.", "The magnetic order is undecided, since the lowest states are too close to rank with confidence.", "The gap depends on the order: in r²SCAN+rVV10 and on the same k-points, another state, with opposed spins and no net moment, has a gap that is 0.09 eV wider.", "In our tests on intermetallic compounds and pnictides of trivalent Ce, HSE06 closed so narrow a gap in about half, and widened it in most others. So the gap in r²SCAN+rVV10 can be too wide as well as too narrow, and the crystal may be a metal."]}, "run_times": {"this_property": ["Our DFT code, r²SCAN+rVV10 single point with density of states (3 atoms, 8×8×8 k-mesh, 14×14×14 k-mesh for the density of states, spin-polarised): 95 s on 4 vCPUs (Intel Xeon)."]}}